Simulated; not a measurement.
{"formula": "SrSn3", "space_group": "R-3m", "property": "pair of antisites", "of": {"defect": "Sn and Sr on each other's sites", "charge": 0}, "method": {"name": "r²SCAN supercell, relaxed in a fixed cell", "program": "dft", "known_error": "It wasn't checked against measurement; in our tests larger cells changed it by up to 0.52 eV, and may change it by more where the two atoms aren't neighbours or leave their sites."}, "notes": ["Two nearby atoms of unlike elements, from among Sn and Sr, were exchanged in a supercell of 48 atoms that repeats every 12.0 Å, and all atoms were relaxed in the fixed cell.", "An element's sites are numbered in the order in which the structure lists them.", "The values leave out spin–orbit coupling.", "The remaining notes are on the crystal's structure and ground state.", "r²SCAN puts grey tin, the reference for Sn, about 0.1 eV per atom too far below white tin, the metal (against the real difference in Mehl et al., arXiv:2010.07168). So a metal's formation energy can be about 0.1 eV too high for each Sn atom, as our fit to measured intermetallics also finds, with a wide scatter. That changes its energy above the hull only where elemental Sn is a competing phase."], "structure": {"cell": {"a": 6.918, "c": 34.377}, "sites": [["Sr", "6c", 0, 0, 0.138], ["Sr", "6c", 0, 0, 0.2969], ["Sn", "18h", 0.1451, 0.8549, 0.4519], ["Sn", "18h", 0.1556, 0.8444, 0.0464]], "relaxed_in": "r²SCAN", "starting_structure": "a calculated one from the Materials Project"}, "values": {"energy_to_exchange_two_nearby_atoms_eV": 1.38}, "ground_state": {"method": "r²SCAN", "program": "dft", "energy_above_hull_meV_per_atom": 63, "magnetic_order": "none"}, "notes_on_the_results": {"notes": ["The cheapest pair is Sn2–Sr2 (3.48 Å), whose exchange takes 1.38 eV.", "The mean distance to the atoms that were nearest to each site goes from 3.29 to 3.58 Å with Sr on Sn2's site (1 Sr and 5 Sn, which end at 3.29 to 4.04 Å) and from 3.53 to 3.64 Å with Sn on Sr2's site (11 Sn and 1 Sr, which end at 3.00 to 4.45 Å). Those atoms are each site's nearest before the swap, and needn't be so afterwards. The distances that shorten by 0.4 Å or more, to under 3.6 Å, are 2 Sn–Sn from 3.56 to 3.01 Å, 2 Sn–Sn from 3.69 to 3.14 Å and 2 Sn–Sn from 3.69 to 3.23 Å. One Sn atom moves by 0.9 Å.", "One Sn lies 7.2 Å away, about as far as the supercell reaches, yet its bond to one Sn, which is 5.9 Å from the defect, goes from 3.17 to 3.27 Å. So the distortion may be that of the defect and its copies together, and a lone one's may differ. A learned potential (PET-OMat) gave DFT its first guesses, and found no other low minimum by pushing the atoms around this pair, leaving aside any in which it goes back. Also relaxed: Sn1–Sr2 (3.62 Å), 0.12 eV higher; Sn2–Sr2 (3.56 Å), 0.19 eV higher; Sn1–Sr1 (3.47 Å), 0.21 eV higher; Sn1–Sr1 (3.53 Å), 0.43 eV higher; Sn2–Sr1 (3.66 Å), 0.46 eV higher. Part of that comparison is only on the relaxation's coarser k-points."]}, "run_times": {"this_property": ["The learned potential PET-OMat, relaxations of a supercell with an antisite pair (48 atoms, 6 defect positions): 38 s on 16 vCPUs (AMD EPYC).", "r²SCAN relaxation in a fixed cell, 7 runs (48 atoms, 18 k-points): from 59 s (6 steps) to 3.3 min (8 steps) on 16 vCPUs, summing to 17 min.", "r²SCAN single point, 2 runs (16 atoms): 25 s (54 k-points) and 1.9 min (324 k-points) on 4 vCPUs (Intel Xeon 6975P-C).", "r²SCAN single point, 3 runs (48 atoms, 108 k-points): 1.7 to 6.2 min each on 16 vCPUs, summing to 10 min.", "Together these used 7.4 vCPU-hours.", "Its runs, timed or not, include those on the perfect crystal."]}}